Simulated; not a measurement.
{"formula": "ZrTi3Sb2", "space_group": "Pmc2_1", "property": "Bader charges", "method": {"name": "r²SCAN, with Bader's analysis of the density", "program": "our DFT code", "known_error": "In our tests on over 100 crystals, our DFT code's and VASP's mean charges of an element differed by 0.01 e in the median, and by about 0.3 e at most, in perchlorates, where our DFT code's match a calculation with all the electrons."}, "notes": ["Sites are numbered by element in the order of the structure's list, and are given only where an element's atoms differ by 0.05 e or more.", "A Bader charge is not an oxidation state: in a salt it's usually smaller, and in an alloy it also counts how the atoms share the space.", "Our own script averages the atoms' charges, and gives any maximum of the density on a bond between two like atoms of a non-metal or metalloid to those atoms.", "Electrons between the atoms, as in an electride, count as an atom's unless the density has a maximum there.", "The values leave out spin–orbit coupling.", "The remaining notes are on the crystal's structure and ground state.", "r²SCAN can give a metal moments that are too large, or that the real one lacks, and can choose the wrong order."], "caution": "The crystal's structure or ground state is in some doubt; see the notes after the results.", "structure": {"cell": {"a": 4.55, "b": 8.73, "c": 5.883}, "sites": [["Zr", "2a", 0, 0.0433, 0], ["Ti", "2a", 0, 0.2983, 0.478], ["Ti", "2b", 0.5, 0.211, 0.7605], ["Ti", "2b", 0.5, 0.4613, 0.2426], ["Sb", "2a", 0, 0.3806, 0.9491], ["Sb", "2b", 0.5, 0.1318, 0.2965]], "relaxed_in": "r²SCAN", "starting_structure": "a calculated one from the Alexandria database"}, "values": {"mean_charges_e": {"Zr": 0.81, "Ti": 0.79, "Sb": -1.59}, "charges_of_unlike_sites_e": {"Ti1": 0.81, "Ti2": 0.74, "Ti3": 0.81}, "mean_basin_volumes_Å3": {"Zr": 17.4, "Ti": 14.0, "Sb": 28.7}}, "ground_state": {"method": "r²SCAN", "program": "our DFT code", "energy_above_hull_meV_per_atom": 109, "magnetic_order": "antiferromagnetic"}, "notes_on_the_results": {"notes": ["The remaining notes are on the crystal's structure and ground state.", "Started from a learned potential's guess instead, DFT relaxes the crystal into another form, with space group Pmc2_1 and 19.81 Å³ per atom, which is 81 meV per atom lower, and which the energy above the hull doesn't count."]}, "run_times": {"this_property": ["Our DFT code, r²SCAN single point with Bader charges (12 atoms, 378 k-points, spin-polarised): 87 s on 16 vCPUs (AMD EPYC)."]}}